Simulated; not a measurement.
{"formula": "LaRh2As2", "space_group": "I4/mmm", "property": "relaxed structure and formation energy", "method": {"name": "r²SCAN", "program": "dft", "known_error": "On compounds other than oxides and halides in our tests, it missed measured formation enthalpies by 0.06 eV per atom and volumes by 1.6% on average. Its competing phases and elements may have used any of our builds. Put on one zero, their energies agreed within 0.13 meV per atom in nine of ten, but about one magnetic run in fifty ended in another state."}, "notes": ["A learned potential took the relaxation's first steps, and DFT finished it. No distortion of lower symmetry was looked for, except any that an order of spins or orbitals brings, so the crystal may be unstable against one.", "The hull is built from a list of measured and predicted phases of these elements, in the same method. Most of those were relaxed by a learned potential and then loosely by DFT, which in a few left the potential's cell as it was.", "In our tests the cohesive energies of 22 transition metals missed by 0.4 eV per atom on average, and a compound carries its elements' errors in proportion.", "The states at the Fermi level are averaged over about 0.1 eV.", "The formation energy is relative to double hcp La, fcc Rh and black As (not its usual form)."], "structure": {"cell": {"a": 4.05, "c": 11.646}, "sites": [["La", "2a", 0, 0, 0], ["Rh", "4d", 0, 0.5, 0.25], ["As", "4e", 0, 0, 0.3702]], "relaxed_in": "r²SCAN", "before_relaxation": {"source": "a calculated one from the Alexandria database", "space_group": "I4/mmm", "cell": {"a": 4.1, "c": 11.429}, "sites": [["La", "2a", 0, 0, 0], ["Rh", "4d", 0, 0.5, 0.25], ["As", "4e", 0, 0, 0.3736]]}}, "values": {"formation_energy_eV_per_atom": -0.989, "energy_above_hull_meV_per_atom": 77, "cohesive_energy_eV_per_atom": 5.1, "band_gap_eV": 0.0, "states_at_fermi_level_per_eV_per_atom": 0.9, "unenhanced_sommerfeld_coefficient_mJ_per_K2_per_mol_of_atoms": 2.12, "density_g_per_cm3": 8.6, "volume_Å3_per_atom": 19.1, "magnetic_order": "none", "dimensions_of_bonding": 3, "is_polar": false, "nearest_neighbours_Å": {"Rh–As": 2.46, "La–As": 3.24}, "neighbours": {"La": "8 As at 3.24 Å and 8 Rh at 3.55 Å [distorted LaAs₈ cube]", "Rh": "4 As at 2.46 Å, 4 Rh at 2.86 Å and 4 La at 3.55 Å [RhAs₄ tetrahedron]", "As": "4 Rh at 2.46 Å and 4 La at 3.24 Å"}, "lowest_mixture_of_other_formulas": [{"formula": "LaRh5As3", "space_group": "Pnma", "share_of_atoms": 0.675, "formation_energy_eV_per_atom": -0.822, "structure_is_by_analogy": true}, {"formula": "LaAs", "space_group": "Fm-3m", "share_of_atoms": 0.25, "formation_energy_eV_per_atom": -1.838, "structure_is_from": "the Materials Project"}, {"formula": "RhAs2", "space_group": "P2_1/c", "share_of_atoms": 0.075, "formation_energy_eV_per_atom": -0.568, "structure_is_from": "the Materials Project"}], "energy_above_that_mixture_meV_per_atom": 68}, "measured": ["Measured on LaRh2As2 (tetragonal CaBe2Ge2-type, P4/nmm): band gap 0 eV (metallic, no gap)."], "notes_on_the_results": {"notes": ["Through its 8 As, La shares faces with 4 La, edges with 4 La and 8 Rh, and corners with 16 Rh. Through its 4 As, Rh shares edges with 4 La and 4 Rh, and corners with 8 La and 4 Rh (Rh–As–Rh 111°).", "The crystal lies 77 meV per atom above another structure of this formula, one from the Materials Project in space group P4/nmm. That structure has a formation energy of −1.066 eV per atom and 18.6 Å³ per atom, and is listed with 10 atoms in its primitive cell. On its own mesh of k-points, that structure's gap is zero in r²SCAN (a full calculation may find another magnetic order, and a gap that differs by about 1 eV).", "No lower state came from starting with parallel or opposed spins."]}, "run_times": {"relaxation_and_ground_state": ["The learned potential PET-MAD, first guess at the structure, which DFT may not use (5 atoms): 14 s on 4 vCPUs (Intel Xeon).", "r²SCAN single point, 16 runs: from 7 s (5 atoms, 392 k-points, light settings) to 36 s (10 atoms, 200 k-points, spin-polarised, light settings) on 4 vCPUs (Intel Xeon), summing to 4.7 min.", "r²SCAN single point, 2 runs (10 atoms, spin-polarised, light settings): 7 s (200 k-points) and 17 s (288 k-points) on 16 vCPUs (Intel Xeon).", "r²SCAN relaxation (5 atoms, 400 k-points, 5 steps): 10 s on 4 vCPUs (Intel Xeon).", "r²SCAN single point with band energies (5 atoms, 512 k-points, bands at 187 k-points): 18 s on 4 vCPUs (Intel Xeon).", "Together these used 28 vCPU-minutes."]}}